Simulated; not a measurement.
{"formula": "HgSb2Se2Cl2", "space_group": "C2/m", "property": "refractive index and optical absorption", "method": {"name": "r²SCAN+rVV10 by independent particles, moved to HSE06's gap, without excitons, local fields, phonons or spin–orbit coupling", "program": "dft", "known_error": "In our tests on 54 crystals with direct gaps over 1.2 eV, it missed the refractive index measured below the gap by 3% on average, while Abbe numbers were about a quarter too high, and absorption near the edge was often only half the measured."}, "notes": ["Local fields would lower the index and the absorption most for light polarised perpendicular to its layers. In our tests on four layered semiconductors, that index less the one within the layers was 0.2 to 0.6 too high, so a large birefringence may be half the real one, and a small one many times too small or of the wrong sign. If p, d or f levels of Hg and Sb form a band edge, spin–orbit coupling mixes them, which can shrink the spread between polarisations.", "The onsets share the error of HSE06's gap. In our tests on 150 semiconductors to which it gave 1 to 4 eV, HSE06 missed the measured gap by 0.3 eV on average, and was up to about 1 eV too narrow in ionic ones.", "The remaining notes are on the crystal's structure and ground state.", "Without spin–orbit coupling, a narrow gap in r²SCAN+rVV10 of a compound of Sb, Te, Hg or Tl can be too wide as well as too narrow."], "caution": "Some of these results are doubtful; see the notes after them.", "structure": {"cell": {"a": 14.533, "b": 3.942, "c": 7.107, "beta": 106.74}, "sites": [["Hg", "2a", 0, 0, 0], ["Sb", "4i", 0.1291, 0, 0.4598], ["Se", "4i", 0.2983, 0, 0.7319], ["Cl", "4i", 0.4033, 0, 0.283]], "relaxed_in": "r²SCAN+rVV10", "starting_structure": "a calculated one from the Alexandria database"}, "values": {"refractive_index_at_long_wavelengths": 3.23, "electronic_permittivity": 10.4, "refractive_index_at_589_nm": 3.29, "refractive_index_at_589_nm_by_polarisation": {"at 51° from c": 3.3, "at 34° from a": 3.44, "along b": 3.68}, "birefringence_at_long_wavelengths": 0.709, "birefringence_at_589_nm": 0.378, "abbe_number": null, "onset_of_direct_absorption_at_1_per_μm_eV": 1.15, "onset_above_band_gap_eV": 0.12, "onset_of_direct_absorption_at_10_per_μm_eV": 1.77, "direct_absorption_at_589_nm_per_μm": 20, "efficiency_of_an_ideal_solar_cell_0.5_μm_thick_by_direct_absorption_percent": 28.6}, "ground_state": {"method": "r²SCAN+rVV10", "program": "dft", "energy_above_hull_meV_per_atom": 50, "magnetic_order": "none"}, "notes_on_the_results": {"notes": ["Every transition is moved up by 0.18 eV, which makes the least direct gap 1.13 eV, as in HSE06. The band gap in HSE06 is 1.03 eV, and without phonons nothing is absorbed between the two.", "The transition across r²SCAN+rVV10's least direct gap, at Γ, is allowed: its Kane energy 2|p|²/m is 3.79 eV, as a mean over polarisations.", "Some polarisation reaches 1 per μm at 1.13 eV, and at 1.74 eV all of them do, a spread of 0.61 eV. The first polarisation lies at 34° from c and the last along b, 90° apart.", "Up to 8 eV, the mean ε₂, smoothed by 0.1 eV, has peaks of 7.7 at 1.9 eV and 14 at 4.4 eV.", "Light of 589 nm lies above the direct gap, so the index there is the real part of a complex one, which we haven't tested and which can change fast with the wavelength. The mean index doesn't rise from 656 nm to 486, where it is 3.85 and 3.15, so it has no Abbe number.", "Sunlight (AM1.5G) offers 46.5 mA/cm² above the band gap of 1.03 eV, of which a film 500 nm thick on a mirror, with no reflection at its front, absorbs 42.0 by direct transitions. With only the radiative loss of a perfect absorber with that gap, a film's efficiency would be 28.6%.", "Spin–orbit coupling, which is left out, narrows the least direct gap by 0.06 eV, and may move the onsets by as much."]}, "run_times": {"this_property": ["HSE06 single point with band energies (7 atoms, 80 k-points, bands at 8 k-points): 17 s on 16 vCPUs (AMD EPYC).", "r²SCAN+rVV10 single point with independent-particle optics (7 atoms, 160 k-points, 80-point k-mesh for the optics, 84 bands, k·p interpolation between the k-points): 49 s on 4 vCPUs (Intel Xeon).", "r²SCAN+rVV10 single point with independent-particle optics (7 atoms, 160 k-points, 1 k-point for the optics, 12 empty bands): 33 s on 4 vCPUs (Intel Xeon).", "Together these used 10 vCPU-minutes."]}}